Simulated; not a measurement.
{"formula": "AgPtO2", "space_group": "P2/m", "property": "point defect", "of": {"defect": "Cl on O's site", "site": ["O", "2n", 0.4119, 0.5, 0.769]}, "method": {"name": "DD-RSH-CAM supercell at one k-point, with the atoms held where r²SCAN left them after a search in PBEsol, and corrected for its size", "program": "VASP 6.6.1, with our DFT code for the band gap and the permittivities, and pydefect 0.10.1 for the correction", "known_error": "Seventeen donors' levels were 0.19 eV from measured ones on average, but the six deeper than 0.1 eV were 0.4 off and the worst 1.7."}, "notes": ["Charges from +1 to −1 were calculated, in a supercell of 72 atoms whose images lie 10.8 Å apart. There, at one mean-value k-point, away from Γ, VASP relaxed twelve defect structures with PBEsol, and then, with r²SCAN, the best at each charge that the defect held. A relaxation stops, often at its first step in the second functional, once it is predicted to gain under 4 meV more in the first or 8 meV in the second, and that gain is counted. One that runs out of steps may have up to 50 meV left. The size correction (after Kumagai and Oba) uses a static permittivity of 12.5 to 16.0 by axis. Of two sites it is on the one that is lowest at a charge of +1, by 0.26 eV in PBEsol. Its other charges were started only there, and on another site its levels may differ.", "VASP then ran DD-RSH-CAM on three of the defect's structures and on the perfect cell, with the atoms held. Those are the states that were stable in r²SCAN or might become so, and the hybrid hasn't tested any other charge. The valence-band top is the perfect cell's highest level, moved by r²SCAN's step from its k-point to the true top, and the gap of 2.0 eV is DD-RSH-CAM's by our DFT code. These values leave out spin–orbit coupling, which hardly changes the ground state's gap. DD-RSH-CAM's share of exact exchange falls from 100% at short range to 11% at long range, which is the inverse of the crystal's electronic permittivity, and is half way between at 0.3 Å. Where a band edge is made of d levels whose shell isn't full, DD-RSH-CAM's gap can be far too wide: by 1 to 3 eV in the monoxides from MnO to NiO (Liu et al., 2020, J. Phys.: Condens. Matter 32, 015502). In our tests it is 0.7 eV too wide in TiO₂, whose shell is empty, and in LiCoO₂, whose cobalt has no moment, it is 6.5 eV where HSE06 gives 4.2.", "Only the nearest neighbours are listed, so longer bonds may be left out.", "The remaining notes are on the crystal's structure and ground state.", "r²SCAN puts Cu's and Ag's filled d levels too high, so such a compound's gap is typically 0.8 to 1.5 eV too narrow, and can close."], "caution": "Some of these results are doubtful; see the notes after them.", "structure": {"cell": {"a": 6.244, "b": 3.091, "c": 6.358, "beta": 117.71}, "sites": [["Ag", "1a", 0, 0, 0], ["Ag", "1c", 0, 0, 0.5], ["Pt", "1d", 0.5, 0, 0], ["Pt", "1h", 0.5, 0.5, 0.5], ["O", "2m", 0.2666, 0, 0.3667], ["O", "2n", 0.4119, 0.5, 0.769]], "relaxed_in": "r²SCAN", "starting_structure": "a calculated one from the Materials Project"}, "values": {"host_band_gap_eV": 1.98, "stable_charges": [1, -1], "further_charges_may_be_stable": true, "transition_levels": [{"charges": "+1/-1", "above_valence_band_eV": 1.84, "below_conduction_band_eV": 0.14}]}, "ground_state": {"method": "r²SCAN", "program": "our DFT code", "energy_above_hull_meV_per_atom": 23, "magnetic_order": "none"}, "notes_on_the_results": {"notes": ["As the Fermi level rises through the gap, the defect's charge goes from +1 to −1. (+1/−1) lies 1.84 eV above the valence-band top and 0.14 eV below the conduction-band bottom. It takes more than one electron at once, but there the charge 0 lies 0.10 eV higher by a hydrogen-like estimate, so near that a negative U isn't shown.", "Counting from the valence-band top, the study from r²SCAN's energies, in HSE06's gap of 1.7 eV, has (+1/0) shallow, about 0.045 eV from the conduction-band bottom by a hydrogen-like model.", "At a charge of +1, it has 3 Pt at 2.24 to 2.31 Å, where O had 3 Pt at 2.02 Å, and lies 0.4 Å off the site. At a charge of −1, it has 3 Pt at 2.24 to 2.27 Å, where O had 3 Pt at 2.02 Å, and lies 0.4 Å off the site, and 2 O atoms have moved 0.6 to 0.7 Å away from the defect's site.", "At a charge of 0, DD-RSH-CAM leaves a force of 0.8 eV/Å, net of any in the perfect cell, on an atom of a localised state that misses being stable by 0.12 eV, so that state might gain up to some tenths of an eV by relaxing.", "At a charge of −1 the extra electrons spread widely from each of the search's usual starting structures that settled in PBEsol, whose conduction band lies too low. So four distorted starting structures were relaxed again at a k-point where that band lies 0.31 eV higher. The lowest structure that kept those electrons localised was relaxed in r²SCAN at the usual k-point, and kept them there too.", "A charge of 0 came out stable in r²SCAN, and here its energy is only an estimate, so the level that skips it may be false.", "The remaining notes are on the crystal's structure and ground state.", "Learned potentials relaxed some other structures of this formula and put them higher, and DFT didn't calculate them, so one may still be lower."]}, "run_times": {"this_property": ["Our DFT code, r²SCAN DFPT permittivity and Born charges with their ground state (8 atoms, 200 k-points, further k-points of its own for the field's response): 45 s on 4 vCPUs (AMD EPYC 9R45).", "Our DFT code, RPA@r²SCAN dielectric matrix at one q-point with its ground state (8 atoms, 9 k-points, 975 empty bands, 150 eV screening cutoff): 12 s on 16 vCPUs (Intel Xeon).", "Our DFT code, DD-RSH-CAM single point (8 atoms, 150 k-points): 3.2 min on 16 vCPUs (Intel Xeon).", "Our DFT code, DD-RSH-CAM's screened stand-in single point with band energies (8 atoms, 150 k-points, bands at 5 k-points): 86 s on 16 vCPUs (Intel Xeon).", "Our DFT code, r²SCAN single point (8 atoms, 96 k-points): 9 s on 4 vCPUs (Intel Xeon Platinum 8488C).", "Our DFT code, HSE06 single point with band energies (8 atoms, 150 k-points, bands at 5 k-points): 88 s on 16 vCPUs (AMD EPYC).", "Our DFT code, r²SCAN single point with band energies (8 atoms, 192 k-points, bands at 4 k-points): 9 s on 4 vCPUs (Intel Xeon).", "Our DFT code, r²SCAN DFPT Γ-point phonons, permittivity and Born charges with their ground state (8 atoms, 200 k-points, further k-points of its own for the field's response): 5 s on one H100 GPU.", "pydefect, finite-size charge corrections, 16 runs: 2 s each on 4 vCPUs (AMD EPYC), summing to 32 s.", "Its runs, timed or not, include those on the perfect crystal, and the semilocal search for the defect's structures."]}}